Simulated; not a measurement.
{"formula": "CaF2", "space_group": "Fm-3m", "property": "a dopant's or impurity's charge states, levels and formation energy", "of": {"defect": "interstitial Ti"}, "series": ["Guests between the atoms in CaF2 (Fm-3m)", "Ti between the atoms in different crystals"], "results": {"r²SCAN": {"method": {"name": "r²SCAN supercell at one k-point, searched from several starting structures in PBEsol, corrected for its size, and set against HSE06's band edges, with the energies of the states that are stable or nearly so from a larger supercell of 117 atoms", "program": "VASP 6.6.1 for the supercells and the alignment of the band edges, and our DFT code for the host's permittivities, gap in HSE06 and competing phases, with our own scripts for the search, the relaxations and the size correction", "known_error": "As it's run here, against 10 measured levels of interstitials (all in Si or Ge), this method was 0.08 eV off on average, or 7% of the gap (18% at worst), where guessing mid-gap is 27% off. Any that it didn't find in the gap (2) count as at its edge. That passed our mark. The tests of the method as it's run here weren't blind: the calculation, and our rules for which values count, were refined after results on those cases had been seen, though nothing was fitted to them. Formation energies were checked only for 8 interstitial 3d metals in Si, and were 0.43 eV (16%) from measured ones on average, and mostly too low.", "formation_energies": "They are VASP's, all lowered by 0.23 eV, which is our DFT code's difference from it on single points at a charge of +2, each with its own elements. That is because VASP's PAW files here are lighter. At a charge of +4 the shifted energy still lies about 0.28 eV above our DFT code's."}, "values": {"host_band_gap_in_HSE06_eV": 9.44, "stable_charges": [4, 3, 2, 1, 0], "further_charges_may_be_stable": true, "transition_levels": [{"charges": "+4/+3", "above_valence_band_eV": 3.03, "below_conduction_band_eV": 6.41}, {"charges": "+3/+2", "above_valence_band_eV": 3.73, "below_conduction_band_eV": 5.71}, {"charges": "+2/+1", "above_valence_band_eV": 7.52, "below_conduction_band_eV": 1.92}, {"charges": "+1/0", "above_valence_band_eV": 8.45, "below_conduction_band_eV": 1.0}], "formation_energy_with_fermi_level_at_valence_band_top_eV": {"+4": -16.41, "+3": -13.38, "+2": -9.65, "+1": -2.13, "0": 6.32}, "formation_energy_with_fermi_level_in_mid_gap_eV": -0.2, "growth_for_these_energies": {"favours_the_defect": "most", "chemical_potentials_from_elements_at_0_K_eV": {"Ti": 0.0}, "in_equilibrium_with": ["elemental Ti"]}, "unpaired_electrons": {"+4": 0, "+3": 1, "+2": 2, "+1": 1, "0": 0}, "capture_of_a_carrier": {"charge_before": 3, "captures": "electron", "zero_phonon_line_eV": 5.71, "relaxation_energy_eV": 2.97, "mean_phonon_energy_meV": null, "huang_rhys_factor": null, "classical_barrier_to_nonradiative_capture_eV": null, "emission_peak_if_radiative_eV": 2.74, "emission_width_at_300_K_eV": null}}, "bader_charges": {"method": "Bader's partition of r²SCAN's density in our DFT code, on VASP's structures and spins, in units of e. They are usually much smaller than formal charges.", "by_the_cell's_charge": {"+4": {"guest": 2.56, "nearest_neighbours": [{"element": "F", "count": 7, "mean_charge": -0.74, "in_the_perfect_crystal": -0.85}]}, "+3": {"guest": 2.19, "nearest_neighbours": [{"element": "F", "count": 7, "mean_charge": -0.8, "in_the_perfect_crystal": -0.85}]}, "+2": {"guest": 1.63, "nearest_neighbours": [{"element": "F", "count": 8, "mean_charge": -0.83, "in_the_perfect_crystal": -0.85}]}, "+1": {"guest": 1.2, "nearest_neighbours": [{"element": "F", "count": 8, "mean_charge": -0.84, "in_the_perfect_crystal": -0.85}]}, "0": {"guest": 0.88, "nearest_neighbours": [{"element": "F", "count": 8, "mean_charge": -0.85, "in_the_perfect_crystal": -0.85}]}}}, "second_code": {"method": "Our DFT code repeated the stable states in r²SCAN as single points on VASP's structures and spins, with its own PAW files and its own energies of the elements. It then searched each for a lower electronic state, with the spin free and the atoms held. The structures, the band edges, any change in a larger supercell and any hydrogen-like estimate are taken from the first calculation, so those aren't checked.", "levels_above_valence_band": {"(+4/+3)": {"VASP_eV": 3.03, "dft_eV": 3.18, "difference_as_percent_of_the_gap": 1.5}, "(+3/+2)": {"VASP_eV": 3.73, "dft_eV": 3.87, "difference_as_percent_of_the_gap": 1.5}, "(+2/+1)": {"VASP_eV": 7.52, "dft_eV": 7.61, "difference_as_percent_of_the_gap": 0.9}, "(+1/0)": {"VASP_eV": 8.45, "dft_eV": 8.5, "difference_as_percent_of_the_gap": 0.5}}, "formation_energy_from_the_elements_in_mid_gap": {"dft_eV": -0.2}, "search_by_charge": {"+4": "It found no state more than 0.05 eV lower.", "+3": "It found no state more than 0.05 eV lower.", "+2": "It found no state more than 0.05 eV lower.", "+1": "It found no state more than 0.05 eV lower.", "0": "It found no state more than 0.05 eV lower."}}, "g0w0": {"method": "Our DFT code ran G₀W₀ from r²SCAN, without spin–orbit coupling, on the host's own cell, with a k-mesh of 4×4×4, and on the defect's closed shells, with the supercell's 60 sites and one k-point. A closed shell's quasiparticle gives the level with the atoms held, and our own code corrects that for the cell's size, taking its charge as a point. VASP's energy of the relaxation that follows is added where an electron leaves, and subtracted where one arrives. A level that takes several electrons at once is the mean of its steps. These levels weren't converged in the cell's size or checked against measurements, and a d or f level can depend strongly on the functional from which G₀W₀ starts.", "host's_gap_eV": 11.57, "levels": {"(+4/+3)": {"r²SCAN's_level_as_percent_of_HSE06's_gap": 32, "G₀W₀'s_level_above_its_valence_band_eV": 3.84, "as_percent_of_its_gap": 33, "steps": [{"from_charge": 4, "to_charge": 3, "G₀W₀'s_level_with_the_atoms_held_eV": 5.65, "r²SCAN's_relaxation_energy_in_the_first_supercell_eV": 1.67, "change_in_a_larger_supercell_eV": -0.13}]}, "(+1/0)": {"r²SCAN's_level_as_percent_of_HSE06's_gap": 89, "G₀W₀'s_level_above_its_valence_band_eV": 10.46, "as_percent_of_its_gap": 90, "steps": [{"from_charge": 0, "to_charge": 1, "G₀W₀'s_level_with_the_atoms_held_eV": 9.44, "r²SCAN's_relaxation_energy_in_the_first_supercell_eV": 0.98, "change_in_a_larger_supercell_eV": 0.04}]}}}}, "HSE06": {"method": {"name": "HSE06 supercell at one k-point, with the atoms relaxed from where r²SCAN left them after a search in PBEsol, and corrected for its size, with r²SCAN's changes of energy in a larger supercell of 117 atoms", "program": "Our DFT code, after the semilocal runs in VASP 6.6.1, with our own scripts for the search, the relaxations and the size correction", "known_error": "As it's run here, against 9 measured levels of interstitials (all in Si or Ge), this method was 0.13 eV off on average, or 12% of the gap (28% at worst), where guessing mid-gap is 26% off. Any that it didn't find in the gap (2) count as at its edge. That missed our pass mark, since it lacked over a fifth of the levels. It gave no value for 1 more. The tests of the method as it's run here weren't blind: the calculation, and our rules for which values count, were refined after results on those cases had been seen, though nothing was fitted to them."}, "values": {"host_band_gap_eV": 9.44, "stable_charges": [4, 3, 2, 1, 0], "further_charges_may_be_stable": true, "transition_levels": [{"charges": "+4/+3", "above_valence_band_eV": 2.87, "below_conduction_band_eV": 6.58}, {"charges": "+3/+2", "above_valence_band_eV": 3.93, "below_conduction_band_eV": 5.51}, {"charges": "+2/+1", "above_valence_band_eV": 7.84, "below_conduction_band_eV": 1.61}, {"charges": "+1/0", "above_valence_band_eV": 8.94, "below_conduction_band_eV": 0.5}], "capture_of_a_carrier": {"charge_before": 3, "captures": "electron", "zero_phonon_line_eV": 5.51, "relaxation_energy_eV": 3.05, "mean_phonon_energy_meV": null, "huang_rhys_factor": null, "classical_barrier_to_nonradiative_capture_eV": null, "emission_peak_if_radiative_eV": 2.47, "emission_width_at_300_K_eV": null}}}, "DD-RSH-CAM": {"method": {"name": "DD-RSH-CAM supercell at one k-point, with the atoms relaxed from where r²SCAN left them after a search in PBEsol, and corrected for its size, with r²SCAN's changes of energy in a larger supercell of 117 atoms", "program": "Our DFT code, after the semilocal runs in VASP 6.6.1, with our own scripts for the search, the relaxations and the size correction", "known_error": "As it's run here, against 9 measured levels of interstitials (all in Si or Ge), this method was 0.23 eV off on average, or 20% of the gap (54% at worst), and mostly too high, where guessing mid-gap is 26% off. Any that it didn't find in the gap (2) count as at its edge. That missed our pass mark, since it lacked over a fifth of the levels. It gave no value for 1 more. The tests of the method as it's run here weren't blind: the calculation, and our rules for which values count, were refined after results on those cases had been seen, though nothing was fitted to them."}, "values": {"host_band_gap_eV": 13.34, "stable_charges": [4, 3, 2, 1, 0], "further_charges_may_be_stable": true, "transition_levels": [{"charges": "+4/+3", "above_valence_band_eV": 5.08, "below_conduction_band_eV": 8.27}, {"charges": "+3/+2", "above_valence_band_eV": 6.75, "below_conduction_band_eV": 6.6}, {"charges": "+2/+1", "above_valence_band_eV": 11.42, "below_conduction_band_eV": 1.92}, {"charges": "+1/0", "above_valence_band_eV": 12.69, "below_conduction_band_eV": 0.65}], "capture_of_a_carrier": {"charge_before": 2, "captures": "hole", "zero_phonon_line_eV": 6.75, "relaxation_energy_eV": 2.03, "mean_phonon_energy_meV": null, "huang_rhys_factor": null, "classical_barrier_to_nonradiative_capture_eV": null, "emission_peak_if_radiative_eV": 4.72, "emission_width_at_300_K_eV": 0.89}}}}, "formation_energy_from_the_elements_in_mid_gap": {"about": "The guest comes from its element at 0 K, and any atom that it replaces returns to its own, so no compound limits their chemical potentials. The Fermi level is in the middle of HSE06's gap, and each method has its own lowest charge there. The elements have r²SCAN's structures and magnetic orders in each method, but for weak moments and moves worth under 0.05 eV, and any change that r²SCAN found in a larger supercell is added in each. Unless it's noted otherwise, the r²SCAN and rev-vdW-DF2 values are VASP's, shifted by our DFT code's difference from it on single points in r²SCAN. The HSE06 value comes from the same code and supercells as its levels, with no dispersion forces. The rev-vdW-DF2 value comes from single points in VASP on r²SCAN's structures and spins, at each charge within 0.5 eV of the lowest in r²SCAN. HSE06's and rev-vdW-DF2's formation energies haven't been checked against measurements. HSE06's value rests on elemental Ti, and a hybrid is poorly suited to a metal with partly filled d bands. The shift of VASP's values is 0.23 eV downwards.", "r²SCAN": {"program": "VASP, shifted towards our DFT code", "charge": 2, "energy_eV": -0.2}, "HSE06": {"program": "our DFT code", "charge": 2, "energy_eV": -0.51, "by_charge_with_fermi_level_at_valence_band_top_eV": {"+4": -16.76, "+3": -13.89, "+2": -9.96, "+1": -2.12, "0": 6.82}}, "rev-vdW-DF2": {"program": "VASP, shifted towards our DFT code", "charge": 2, "energy_eV": 0.57}, "agreement": {"on_the_sign": "they disagree", "spread_eV": 1.08, "spread_as_percent_of_the_mean_size": 253}}, "explaining_quantities": {"about": "These are for the first supercell, and the charges that came out stable, except those whose energy is only an estimate. Each functional relaxes from the last one's structure, and stops once it's predicted to gain under 8 meV more (16 in r²SCAN, after its first step), so distances may be a few hundredths of an Å off its own minimum, or still the last one's. One k-point can split bonds that should be equal, by as much as 6% for a soft centre in a narrow gap, and so a splitting of that size doesn't show a real distortion. A guest's move off its site may be false too. Orbitals are Kohn–Sham ones at the supercell's one k-point, which misses the band edges, and count from that functional's own valence-band top with no correction for the cell's charge, so they aren't transition levels. The nearest atoms needn't all be bonded.", "host_band_edges_on_r²SCAN's_structure_with_the_mean_potentials_aligned": {"r²SCAN": {"valence_band_top_eV": 0.0, "conduction_band_bottom_eV": 8.04}, "HSE06": {"valence_band_top_eV": -1.04, "conduction_band_bottom_eV": 8.41}}, "host_static_permittivity_in_r²SCAN_principal_values": [7.2, 7.2, 7.2], "r²SCAN": {"moments_and_shares": "within VASP's atomic spheres", "by_charge": {"+4": {"nearest_atoms_Å": {"F": [1.9, 1.91, 1.93, 1.93, 1.97, 1.98, 2.09]}, "largest_move_of_a_host_atom_Å": 2.66, "the_cell's_moment_μB": 0, "highest_filled_orbital": {"eV": -0.11, "percent_on_the_guest": 0}, "lowest_empty_orbital": {"eV": 3.64, "percent_on_the_guest": 89}}, "+3": {"nearest_atoms_Å": {"F": [1.96, 1.97, 2.06, 2.06, 2.11, 2.12, 2.3]}, "largest_move_of_a_host_atom_Å": 2.63, "the_cell's_moment_μB": 1, "moment_on_the_guest_μB": 0.91, "highest_filled_orbital": {"eV": 3.93, "percent_on_the_guest": 90}, "lowest_empty_orbital": {"eV": 4.79, "percent_on_the_guest": 92}}, "+2": {"nearest_atoms_Å": {"F": [2.2, 2.2, 2.2, 2.2, 2.2, 2.2, 2.2, 2.2]}, "largest_move_of_a_host_atom_Å": 0.23, "the_cell's_moment_μB": 2, "moment_on_the_guest_μB": 1.68, "highest_filled_orbital": {"eV": 4.3, "percent_on_the_guest": 91}, "lowest_empty_orbital": {"eV": 7.17, "percent_on_the_guest": 76}}, "+1": {"nearest_atoms_Å": {"F": [2.26, 2.26, 2.26, 2.26, 2.26, 2.26, 2.26, 2.26]}, "largest_move_of_a_host_atom_Å": 0.17, "the_cell's_moment_μB": 1, "moment_on_the_guest_μB": 0.83, "highest_filled_orbital": {"eV": 7.14, "percent_on_the_guest": 78}, "lowest_empty_orbital": {"eV": 7.65, "percent_on_the_guest": 69}}, "0": {"nearest_atoms_Å": {"F": [2.3, 2.3, 2.31, 2.3, 2.3, 2.3, 2.31, 2.31], "Ca": [2.82, 2.82, 2.82, 2.82]}, "largest_move_of_a_host_atom_Å": 0.1, "the_cell's_moment_μB": 0, "highest_filled_orbital": {"eV": 7.46, "percent_on_the_guest": 74}, "lowest_empty_orbital": {"eV": 8.53, "percent_on_the_guest": 4}}}}, "HSE06": {"moments_and_shares": "Hirshfeld's and Voronoi's, in our DFT code", "by_charge": {"+4": {"nearest_atoms_Å": {"F": [1.88, 1.89, 1.92, 1.92, 1.95, 1.96, 2.07]}, "largest_move_of_a_host_atom_Å": 2.65, "the_cell's_moment_μB": 0, "highest_filled_orbital": {"eV": -0.13, "percent_on_the_guest": 0}, "lowest_empty_orbital": {"eV": 5.57, "percent_on_the_guest": 80}}, "+3": {"nearest_atoms_Å": {"F": [1.94, 1.96, 2.05, 2.05, 2.08, 2.09, 2.3]}, "largest_move_of_a_host_atom_Å": 2.64, "the_cell's_moment_μB": 1, "moment_on_the_guest_μB": 0.88, "highest_filled_orbital": {"eV": 3.69, "percent_on_the_guest": 82}, "lowest_empty_orbital": {"eV": 7.08, "percent_on_the_guest": 83}}, "+2": {"nearest_atoms_Å": {"F": [2.19, 2.19, 2.19, 2.19, 2.19, 2.19, 2.19, 2.19]}, "largest_move_of_a_host_atom_Å": 0.23, "the_cell's_moment_μB": 2, "moment_on_the_guest_μB": 1.64, "highest_filled_orbital": {"eV": 4.58, "percent_on_the_guest": 80}, "lowest_empty_orbital": {"eV": 9.18, "percent_on_the_guest": 54}}, "+1": {"nearest_atoms_Å": {"F": [2.27, 2.27, 2.27, 2.27, 2.27, 2.27, 2.27, 2.27]}, "largest_move_of_a_host_atom_Å": 0.19, "the_cell's_moment_μB": 1, "moment_on_the_guest_μB": 0.79, "highest_filled_orbital": {"eV": 7.75, "percent_on_the_guest": 67}, "lowest_empty_orbital": {"eV": 9.71, "percent_on_the_guest": 43}}, "0": {"nearest_atoms_Å": {"F": [2.32, 2.32, 2.32, 2.32, 2.32, 2.32, 2.32, 2.32], "Ca": [2.82, 2.82, 2.82, 2.82]}, "largest_move_of_a_host_atom_Å": 0.11, "the_cell's_moment_μB": 0, "highest_filled_orbital": {"eV": 8.47, "percent_on_the_guest": 62}, "lowest_empty_orbital": {"eV": 9.99, "percent_on_the_guest": 1}}}}, "DD-RSH-CAM": {"moments_and_shares": "Hirshfeld's and Voronoi's, in our DFT code", "by_charge": {"+4": {"nearest_atoms_Å": {"F": [1.87, 1.87, 1.9, 1.9, 1.92, 1.92, 2.03]}, "largest_move_of_a_host_atom_Å": 2.64, "the_cell's_moment_μB": 0, "highest_filled_orbital": {"eV": -0.14, "percent_on_the_guest": 0}, "lowest_empty_orbital": {"eV": 10.31, "percent_on_the_guest": 79}}, "+3": {"nearest_atoms_Å": {"F": [1.94, 1.95, 2.04, 2.04, 2.04, 2.05, 2.3]}, "largest_move_of_a_host_atom_Å": 2.63, "the_cell's_moment_μB": 1, "moment_on_the_guest_μB": 0.9, "highest_filled_orbital": {"eV": 3.38, "percent_on_the_guest": 82}, "lowest_empty_orbital": {"eV": 12.23, "percent_on_the_guest": 80}}, "+2": {"nearest_atoms_Å": {"F": [2.18, 2.18, 2.18, 2.18, 2.18, 2.18, 2.18, 2.18]}, "largest_move_of_a_host_atom_Å": 0.23, "the_cell's_moment_μB": 2, "moment_on_the_guest_μB": 1.68, "highest_filled_orbital": {"eV": 5.0, "percent_on_the_guest": 83}, "lowest_empty_orbital": {"eV": 13.74, "percent_on_the_guest": 1}}, "+1": {"nearest_atoms_Å": {"F": [2.27, 2.27, 2.27, 2.27, 2.27, 2.27, 2.27, 2.27], "Ca": [2.83, 2.83]}, "largest_move_of_a_host_atom_Å": 0.18, "the_cell's_moment_μB": 1, "moment_on_the_guest_μB": 0.83, "highest_filled_orbital": {"eV": 9.51, "percent_on_the_guest": 71}, "lowest_empty_orbital": {"eV": 13.84, "percent_on_the_guest": 1}}, "0": {"nearest_atoms_Å": {"F": [2.33, 2.33, 2.33, 2.33, 2.34, 2.34, 2.33, 2.34], "Ca": [2.81, 2.81, 2.81, 2.81]}, "largest_move_of_a_host_atom_Å": 0.1, "the_cell's_moment_μB": 0, "highest_filled_orbital": {"eV": 10.46, "percent_on_the_guest": 66}, "lowest_empty_orbital": {"eV": 13.92, "percent_on_the_guest": 1}}}}}, "structure": {"host": {"relaxed_in": "r²SCAN", "relaxed_by": "our DFT code", "cell": {"a": 5.438}, "sites": [["Ca", "4a", 0, 0, 0], ["F", "8c", 0.25, 0.25, 0.25]], "starting_structure": "a measured one from the Crystallography Open Database"}, "defect_in_r²SCAN": {"supercell_vectors_Å": [[-2.719, 5.438, 8.157], [8.157, 5.438, 2.719], [-8.157, 5.438, -2.719]], "the_16_nearest_atoms_from_the_guest_by_charge_Å": {"+4": [["F", -0.91, 1.18, 1.18], ["F", -0.57, -1.26, -1.31], ["F", -0.99, 1.14, -1.21], ["F", -1.07, -1.21, 1.06], ["F", 1.24, -1.39, 0.64], ["F", 1.34, 0.59, -1.33], ["F", 1.51, 0.98, 1.06], ["Ca", 3.06, -0.33, -0.16], ["F", 2.25, -1.81, -1.71], ["Ca", -2.41, -0.11, 2.67], ["Ca", -2.49, 2.67, -0.09], ["Ca", -2.28, -0.17, -2.91], ["Ca", 0.4, 2.62, 2.63], ["Ca", -2.35, -2.91, -0.03], ["Ca", 0.39, 2.6, -2.88], ["Ca", 0.41, -2.93, 2.62]], "+3": [["F", -0.67, -1.29, -1.31], ["F", -0.92, 1.24, 1.23], ["F", -1.05, 1.22, -1.28], ["F", -1.08, -1.28, 1.19], ["F", 1.31, -1.42, 0.83], ["F", 1.4, 0.87, -1.33], ["F", 1.62, 1.1, 1.21], ["Ca", 2.97, -0.22, -0.11], ["F", 2.1, -1.66, -1.64], ["Ca", -2.41, -0.08, 2.68], ["Ca", -2.47, 2.68, -0.05], ["Ca", -2.32, -0.1, -2.83], ["Ca", -2.37, -2.82, -0.01], ["Ca", 0.36, 2.64, 2.66], ["Ca", 0.33, 2.61, -2.8], ["Ca", 0.33, -2.81, 2.61]], "+2": [["F", -1.27, 1.27, -1.27], ["F", 1.28, 1.27, -1.26], ["F", -1.27, -1.27, -1.27], ["F", -1.27, 1.27, 1.27], ["F", 1.28, -1.27, -1.26], ["F", 1.27, -1.27, 1.28], ["F", -1.27, -1.27, 1.27], ["F", 1.27, 1.27, 1.28], ["Ca", 0.01, 0.0, -2.93], ["Ca", -2.93, 0.0, -0.01], ["Ca", 2.94, 0.0, 0.01], ["Ca", -0.01, 0.0, 2.94], ["Ca", 0.0, 2.94, 0.0], ["Ca", 0.0, -2.94, 0.0], ["F", -1.36, 1.37, -4.07], ["F", -4.07, -1.37, 1.37]], "+1": [["F", 1.31, -1.3, -1.3], ["F", 1.31, 1.3, -1.3], ["F", -1.3, -1.3, -1.31], ["F", 1.3, -1.3, 1.31], ["F", -1.31, 1.3, 1.3], ["F", -1.3, 1.3, -1.31], ["F", -1.31, -1.3, 1.3], ["F", 1.3, 1.3, 1.31], ["Ca", 0.0, 2.86, 0.0], ["Ca", 0.0, -2.86, 0.0], ["Ca", 0.01, 0.0, -2.88], ["Ca", 2.89, 0.0, 0.01], ["Ca", -0.01, 0.0, 2.88], ["Ca", -2.89, 0.0, -0.01], ["F", 4.09, -1.37, -1.36], ["F", 4.09, 1.37, -1.36]], "0": [["F", 1.33, 1.33, -1.33], ["F", 1.33, -1.33, -1.33], ["F", 1.33, -1.33, 1.34], ["F", -1.34, 1.33, 1.33], ["F", -1.33, 1.33, -1.33], ["F", 1.33, 1.33, 1.34], ["F", -1.33, -1.33, -1.33], ["F", -1.34, -1.33, 1.33], ["Ca", 0.0, 2.82, 0.0], ["Ca", 0.0, -2.82, 0.0], ["Ca", 0.0, 0.0, -2.82], ["Ca", 2.82, 0.0, 0.01], ["Ca", -0.01, 0.0, 2.82], ["Ca", -2.82, 0.0, -0.01], ["F", 1.37, -4.1, -1.37], ["F", 1.37, 4.1, -1.37]]}}}, "notes": {"on all the methods": ["Charges from +4 to 0 were calculated, in a supercell of 60 atoms whose images lie 10.2 Å apart. There, at one mean-value k-point, away from Γ, VASP relaxed 70 defect structures with PBEsol, and then, with r²SCAN, the best at each charge that the defect held. A relaxation stops, often at its first step in the second functional, once it is predicted to gain under 4 meV more in the first or 8 meV in the second (16 after its first step), and that gain is counted. One that runs out of steps may have up to 50 meV left. The size correction (after Kumagai and Oba) uses a static permittivity of 7.2. Of the structures in PBEsol, 52 began from random places, at charges of +4, +3, +2, +1 and 0. Where PBEsol left other forms near the best there, the lowest few were relaxed in r²SCAN too. Last, four in PBEsol began from the best structure of a nearby charge. That stage, with its finds carried to nearby charges, lowered the first supercell's own state by 1.76 eV at +4 and 0.51 eV at +3. Since the first supercell's size can decide between close structures, two more of them, at a charge of +3, were relaxed in r²SCAN in a larger one too. No clearly lower state came of that.", "Only its likeliest places and some random ones were calculated, so a lower one may have been missed.", "A guest that takes a host atom's site, and leaves that atom between the others, can count as this defect too, but the search often misses such forms. The values aren't compared with those of the two as separate defects, which may cost less.", "At a charge of +4 and +3 it has in effect taken one Ca's site in the first supercell, so the atom without a site is the host's.", "Only the nearest neighbours are listed, so longer bonds may be left out.", "Every value leaves out spin–orbit coupling, which in r²SCAN hardly changes the host's gap.", "The host was relaxed with its symmetry kept. On a coarser k-mesh that both codes took, VASP's gap with the supercell's PAW files differs from our DFT code's in HSE06 by −0.006 eV (−0.1%), and in DD-RSH-CAM by −0.030 eV (−0.2%).", "DD-RSH-CAM's share of exact exchange comes from the electronic permittivity in r²SCAN, and wasn't made self-consistent. Fitted to the screening in the random-phase approximation on r²SCAN's bands, its inverse range is 1.51 Å⁻¹.", "The search can still miss a lower structure. In 91 settled defects of a random sample, twelve further random starting structures at each charge that they held lowered the least energy at some Fermi level by over 0.1 eV in 11, in r²SCAN's first supercell. The median of those falls was 0.4 eV (17% of the gap), and the largest 1.9 eV. Counting unstable charges too, 27 of 424 states fell by over 0.1 eV. This record's values include no such further random structures.", "To scale any error here, 0.1 eV is 1.1% of this crystal's gap in HSE06. The tests and other runs of ours that the methods' notes cite mostly used earlier builds of the programs."], "on r²SCAN": ["Aligned by the mean electrostatic potential, HSE06's valence-band top lies 1.04 eV below r²SCAN's, and its conduction-band bottom 0.37 eV above r²SCAN's, whose gap is 8.04 eV with the supercell's settings. Unless it is said below, a deep level stays put while those edges move, so its depth changes by that edge's shift.", "With r²SCAN, VASP also relaxed the states that are stable or nearly so in a larger supercell, of 117 atoms whose images lie 12.8 Å apart, and corrected them likewise. That changed their energies by +0.47 eV at +4, +0.34 eV at +3, −0.12 eV at +2, −0.06 eV at +1 and −0.02 eV at 0. The results include those changes, while the structures are the first cell's. Any other charge takes the change of the nearest one that was repeated. Counting from the valence-band top, the first cell alone gave (+4/+3) at 3.16 eV; (+3/+2) at 4.20 eV; (+2/+1) at 7.46 eV; (+1/0) at 8.41 eV. A still larger cell might move (+4/+3), (+3/+2) and the formation energy by up to as much again, either way.", "At a charge of +4, it has 7 F at 1.90 to 2.09 Å, and one Ca atom has moved 2.7 Å away from it. At a charge of +3, with one unpaired electron and 97% of the atoms' spin on one Ti, it has 7 F at 1.96 to 2.30 Å, and one Ca atom has moved 2.6 Å away from it. At a charge of +2, with two unpaired electrons and 95% of the atoms' spin on one Ti, it has 8 F at 2.20 Å. At a charge of +1, with one unpaired electron and 87% of the atoms' spin on one Ti, it has 8 F at 2.26 Å. At a charge of 0, it has 8 F at 2.30 Å.", "At a charge of +3 the defect can capture an electron from the conduction-band bottom, which frees 5.71 eV. The atoms then rearrange, by 23.1 amu^½ Å in mass-weighted distance, and give 2.97 eV to phonons, so the emission peaks at 2.74 eV. That relaxation includes its change of +0.38 eV from the first supercell to the larger one in r²SCAN, since that cell changed the two charges' energies unequally. Of the first supercell's 2.59 eV, 0.21 eV is the correction for the cell's size, mostly for the ions' polarisation beyond it. The motion and its forces are only those within the cell. An atom moves by 1.5 Å or more, even to the nearest copy of the final structure. Any error in HSE06's gap passes into these energies. So this capture's relaxation probably includes a step from one well to another, which one pair of parabolas doesn't describe, and no phonon energy, Huang–Rhys factor, barrier or width is given. This isn't the light of a transition within Ti's own d or f shells, which wasn't calculated. In our tests of an earlier version of this method in GaN, emission peaks were 0.15 to 0.9 eV too low, or 4 to 26% of its gap. The guest has a host atom's site at a charge of +3 but not at +2, so the zero-phonon line and any relaxation energy include that rearrangement, which a capture may not bring about.", "Where Ti has a partly filled d or f shell, its levels are less sure, since r²SCAN misplaces such a shell. No run was made at a negative charge, since the search stops where PBEsol shows no level of the defect's own for more electrons, so such a state isn't ruled out.", "With the Fermi level less than 4.82 eV above the valence-band top its energy is below zero, so it would form until it had pushed the Fermi level back.", "The size correction reaches 4.4 eV in the first supercell, so the energy at a charge of +4, +3 and +2 is less sure. HSE06 often makes so wide a gap too narrow, by a few tenths of an eV or, in the widest, by over 2 eV, so levels may lie further from one edge or both than is given, and one just inside the true gap may be missed. The edges' error also passes into the formation energies of charged states, and of those with a shallow or localised carrier.", "The chemical potentials rest on energies at 0 K in r²SCAN, by our DFT code, of the elements, the host and any competing phases, each relaxed within its symmetry and searched for lower magnetic states in small cells. Those phases were picked from lists of known and predicted crystals by earlier calculations and learned potentials' estimates, so one may have been missed. Unmeasured cells that seem to be only the host with a little of the guest weren't counted."], "on HSE06": ["Our DFT code then relaxed the perfect cell and five of the defect's structures in HSE06, on the same lattice. The perfect cell's atoms hardly moved. The valence-band top is the perfect cell's highest level, moved by HSE06's step from its k-point to the true top, and the gap of 9.4 eV is HSE06's by our DFT code.", "At each structure's end our DFT code searched for a lower electronic state, with the net spin free. The atoms were held in that search, so it can miss a state that is lower only once they have moved. For the states that count it found none more than 0.03 eV lower.", "With r²SCAN, VASP also relaxed the states that are stable or nearly so in a larger supercell, of 117 atoms whose images lie 12.8 Å apart, and corrected them likewise. That changed their energies by +0.47 eV at +4, +0.34 eV at +3, −0.12 eV at +2, −0.06 eV at +1 and −0.02 eV at 0. HSE06 wasn't run in that cell, and its energies at those charges are given the same changes. A still larger cell might move a level by up to as much again, either way. Any other charge takes the change of the nearest one that was repeated.", "As the Fermi level rises through the gap, the defect's charge goes from +4 to +3, then +2, then +1, then 0. (+4/+3) lies 2.87 eV above the valence-band top and 6.58 eV below the conduction-band bottom. (+3/+2) lies 3.93 eV above the valence-band top and 5.51 eV below the conduction-band bottom. (+2/+1) lies 7.84 eV above the valence-band top and 1.61 eV below the conduction-band bottom. (+1/0) lies 8.94 eV above the valence-band top and 0.50 eV below the conduction-band bottom. No negative state was found to be stable in the gap.", "Counting from the valence-band top, the study from r²SCAN's energies, in the same gap, has (+4/+3) at 3.03 eV; (+3/+2) at 3.73 eV; (+2/+1) at 7.52 eV; (+1/0) at 8.45 eV.", "At a charge of +4, it has 7 F at 1.88 to 2.07 Å, and one Ca atom has moved 2.7 Å away from it. At a charge of +3, with one unpaired electron and 88% of the atoms' spin on one Ti, it has 7 F at 1.94 to 2.30 Å, and one Ca atom has moved 2.6 Å away from it. At a charge of +2, with two unpaired electrons and 82% of the atoms' spin on one Ti, it has 8 F at 2.19 Å. At a charge of +1, with one unpaired electron and 80% of the atoms' spin on one Ti, it has 8 F at 2.27 Å. At a charge of 0, it has 8 F at 2.32 Å and 4 Ca at 2.82 Å.", "The defect's own relaxation in HSE06 gained 0.03 eV at +4, 0.03 eV at +3, 0.01 eV at +2, 0.02 eV at +1 and 0.01 eV at 0.", "At a charge of +3 the defect can capture an electron from the conduction-band bottom, which frees 5.51 eV. The atoms then rearrange, by 23.1 amu^½ Å in mass-weighted distance, and give 3.05 eV to phonons, so the emission peaks at 2.47 eV. That relaxation includes its change of +0.38 eV from the first supercell to the larger one in r²SCAN, since that cell changed the two charges' energies unequally. Of the first supercell's 2.67 eV, 0.26 eV is the correction for the cell's size, mostly for the ions' polarisation beyond it. The motion and its forces are only those within the cell. An atom moves by 1.5 Å or more, even to the nearest copy of the final structure. Any error in HSE06's gap passes into these energies. So this capture's relaxation probably includes a step from one well to another, which one pair of parabolas doesn't describe, and no phonon energy, Huang–Rhys factor, barrier or width is given. This isn't the light of a transition within Ti's own d or f shells, which wasn't calculated. This hybrid's light, as it's calculated here, wasn't checked against measurement. The guest has a host atom's site at a charge of +3 but not at +2, so the zero-phonon line and any relaxation energy include that rearrangement, which a capture may not bring about.", "Where Ti has a partly filled d or f shell, its levels are less sure, since its starting structures and spins come from semilocal functionals, and a hybrid too can misplace such a shell. No run was made at a negative charge, since the search stops where PBEsol shows no level of the defect's own for more electrons, so such a state isn't ruled out.", "HSE06 often makes so wide a gap too narrow, by a few tenths of an eV or, in the widest, by over 2 eV, so levels may lie further from one edge or both than is given, and one just inside the true gap may be missed."], "on DD-RSH-CAM": ["Our DFT code then relaxed the perfect cell and five of the defect's structures in DD-RSH-CAM, on the same lattice. The perfect cell's atoms hardly moved. The valence-band top is the perfect cell's highest level, moved by DD-RSH-CAM's step from its k-point to the true top, and the gap of 13.3 eV is DD-RSH-CAM's by our DFT code. DD-RSH-CAM's share of exact exchange falls from 100% at short range to 46% at long range, which is the inverse of the crystal's electronic permittivity, and is half way between at 0.3 Å.", "At each structure's end our DFT code searched for a lower electronic state, with the net spin free. The atoms were held in that search, so it can miss a state that is lower only once they have moved. For the states that count it found none more than 0.03 eV lower.", "With r²SCAN, VASP also relaxed the states that are stable or nearly so in a larger supercell, of 117 atoms whose images lie 12.8 Å apart, and corrected them likewise. That changed their energies by +0.47 eV at +4, +0.34 eV at +3, −0.12 eV at +2, −0.06 eV at +1 and −0.02 eV at 0. DD-RSH-CAM wasn't run in that cell, and its energies at those charges are given the same changes. A still larger cell might move a level by up to as much again, either way. Any other charge takes the change of the nearest one that was repeated.", "As the Fermi level rises through the gap, the defect's charge goes from +4 to +3, then +2, then +1, then 0. (+4/+3) lies 5.08 eV above the valence-band top and 8.27 eV below the conduction-band bottom. (+3/+2) lies 6.75 eV above the valence-band top and 6.60 eV below the conduction-band bottom. (+2/+1) lies 11.42 eV above the valence-band top and 1.92 eV below the conduction-band bottom. (+1/0) lies 12.69 eV above the valence-band top and 0.65 eV below the conduction-band bottom. No negative state was found to be stable in the gap.", "Counting from the valence-band top, the study from r²SCAN's energies, in HSE06's gap of 9.4 eV, has (+4/+3) at 3.03 eV; (+3/+2) at 3.73 eV; (+2/+1) at 7.52 eV; (+1/0) at 8.45 eV. That puts (+4/+3) 6.41 eV, (+3/+2) 5.71 eV, (+2/+1) 1.92 eV and (+1/0) 1.00 eV below HSE06's conduction-band bottom.", "At a charge of +4, it has 7 F at 1.87 to 2.03 Å, and one Ca atom has moved 2.6 Å away from it. At a charge of +3, with one unpaired electron and 90% of the atoms' spin on one Ti, it has 7 F at 1.94 to 2.30 Å, and one Ca atom has moved 2.6 Å away from it. At a charge of +2, with two unpaired electrons and 84% of the atoms' spin on one Ti, it has 8 F at 2.18 Å. At a charge of +1, with one unpaired electron and 81% of the atoms' spin on one Ti, it has 8 F at 2.27 Å. At a charge of 0, it has 8 F at 2.33 Å and 6 Ca at 2.82 Å.", "The defect's own relaxation in DD-RSH-CAM gained 0.18 eV at +4, 0.10 eV at +3, 0.04 eV at +2, 0.02 eV at +1 and 0.03 eV at 0.", "At a charge of +2 the defect can capture a hole from the valence-band top, which frees 6.75 eV. The atoms then rearrange, by 23.1 amu^½ Å in mass-weighted distance, and give 2.03 eV to phonons, so the emission peaks at 4.72 eV. That relaxation includes its change of −0.59 eV from the first supercell to the larger one in r²SCAN, since that cell changed the two charges' energies unequally. Of the first supercell's 2.62 eV, 1.46 eV is the correction for the cell's size, mostly for the ions' polarisation beyond it. The motion and its forces are only those within the cell. An atom moves by 1.5 Å or more, even to the nearest copy of the final structure. Any error in DD-RSH-CAM's gap passes into these energies. The two charges' structures weren't found in matching places and orientations, and copies that are alike in the crystal can differ in energy in this supercell at its one k-point. So the final state was relaxed again from its copy nearest the initial structure, and ended 0.22 eV lower. The relaxation above is to the state as first found, and is unsure by at least that difference, which is 11% of it. One pair of parabolas doesn't describe so long a move, so the phonons' energy, the Huang–Rhys factor and the barrier can't be trusted. This isn't the light of a transition within Ti's own d or f shells, which wasn't calculated. This hybrid's light, as it's calculated here, wasn't checked against measurement. The guest has a host atom's site at a charge of +3 but not at +2, so the zero-phonon line and any relaxation energy include that rearrangement, which a capture may not bring about.", "Where Ti has a partly filled d or f shell, its levels are less sure, since its starting structures and spins come from semilocal functionals, and a hybrid too can misplace such a shell. No run was made at a negative charge, since the search stops where PBEsol shows no level of the defect's own for more electrons, so such a state isn't ruled out.", "In our tests on seven alkali halides, DD-RSH-CAM's gap was within 0.45 eV of the measured one in five, and 0.8 and 1.3 eV too wide in the two fluorides. So this gap may be too wide, and levels may lie nearer one edge or both than is given."]}, "run_times": ["HSE06 single point, with a search for lower states, in our DFT code, 2 runs (60 to 61 atoms): 194 to 542 s each on 8 vCPUs (AMD EPYC, Intel Xeon).", "HSE06 relaxation, with a search for lower states, in our DFT code, 7 runs (60 to 61 atoms): 82 to 1,608 s each on 8 vCPUs (AMD EPYC, Intel Xeon).", "HSE06 band edges of the host in our DFT code (3 atoms): 7 s on 16 vCPUs (AMD EPYC).", "DD-RSH-CAM single point, with a search for lower states, in our DFT code, 2 runs (60 to 61 atoms): 270 to 1,547 s each on 8 vCPUs (AMD EPYC, Intel Xeon).", "DD-RSH-CAM relaxation, with a search for lower states, in our DFT code, 7 runs (60 to 61 atoms): 139 to 5,330 s each on 8 vCPUs (AMD EPYC, Intel Xeon).", "DD-RSH-CAM band edges of the host in our DFT code (3 atoms): 8 s on 16 vCPUs (AMD EPYC).", "HSE06 single point of a reference in our DFT code (2 atoms): 37 s on 8 vCPUs (AMD EPYC).", "r²SCAN single point, with a search for lower states, in our DFT code, 6 runs (60 to 61 atoms): 30 to 257 s each on 8 vCPUs (AMD EPYC, Intel Xeon).", "r²SCAN single point of a reference in our DFT code (2 atoms): 24 s on 8 vCPUs (Intel Xeon).", "G₀W₀ of the host in our DFT code (3 atoms): 6 s on 16 vCPUs (AMD EPYC).", "G₀W₀ of a doped supercell in our DFT code, 2 runs (61 atoms): 53 to 120 s each on 16 vCPUs (Intel Xeon)."]}